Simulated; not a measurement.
{"formula": "BaSr2Fe2N4", "space_group": "Immm", "property": "altermagnetism and spin splitting", "method": {"name": "r²SCAN", "program": "dft", "known_error": "Its classing of a given order agreed with a second analysis for all 137 antiferromagnets in our tests, so it is as sure as the calculated order and structure."}, "notes": ["The remaining notes are on the crystal's structure and ground state.", "r²SCAN can choose the wrong magnetic order, or give one to a crystal that really has none."], "caution": "The crystal's structure or ground state is in some doubt; see the notes after the results.", "values": {"is_altermagnet": false, "largest_spin_moment_within_a_sphere_μB": 1.76}, "structure": {"cell": {"a": 5.189, "b": 5.687, "c": 11.424}, "sites": [["Ba", "2a", 0, 0, 0], ["Sr", "4j", 0.5, 0, 0.2174], ["Fe", "4i", 0, 0, 0.3971], ["N", "4h", 0, 0.238, 0.5], ["N", "4i", 0, 0, 0.2454]], "relaxed_in": "r²SCAN", "starting_structure": "a calculated one, made by putting other elements into a structure from the Materials Project or the Crystallography Open Database and relaxing it with the learned potential PET-OMat"}, "ground_state": {"method": "r²SCAN", "program": "dft", "energy_above_hull_meV_per_atom": 31, "magnetic_order": "antiferromagnetic"}, "notes_on_the_results": {"notes": ["In the calculated order, spins are opposed in all of the Fe–Fe pairs at 2.35 Å. The real crystal's pattern can be another.", "It isn't an altermagnet, since a translation takes one spin's atoms to the other's, which makes the two spins' bands the same at every k-point. None of the orders that were searched is one.", "The remaining notes are on the crystal's structure and ground state.", "Without a U, the gap in r²SCAN of a compound with moments on an open d shell can be several times too narrow."]}}